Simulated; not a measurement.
{"formula": "Y9Mg4Ru", "space_group": "P6_3/mmc", "property": "electric field gradients and quadrupole couplings", "method": {"name": "r²SCAN", "program": "dft", "known_error": "In our tests on 74 crystals, none a known magnet or with a U, 83 quadrupole couplings lay typically 10% from the measured ones, but small ones can be far off, and in four salts with nearly degenerate d orbitals Fe's Mössbauer splittings were mostly 1.6 to 3 times too large."}, "notes": ["The gradients are for atoms at rest. Vzz is the tensor's principal value of largest size. A coupling is the size of eQVzz/h, for the isotope's tabulated quadrupole moment Q (Stone, IAEA, INDC(NDS)-0833, 2021). A site's number counts its element's sites in the structure's order.", "The gradients are those of the magnetic state, whose order, uneven filling of the orbitals or slight distortion can give a site a gradient or an asymmetry that the structure's symmetry forbids. Where it makes a site's atoms differ, the largest is given. An NQR line leaves out the hyperfine field of that order, which would split it."], "caution": "Some of these results are doubtful; see the notes after them.", "values": {"sites": {"Y1": {"Vzz_1e21_V_per_m2": -0.79, "asymmetry": 0.41}, "Y2": {"Vzz_1e21_V_per_m2": -3.25, "asymmetry": 0.69}, "Mg1": {"Vzz_1e21_V_per_m2": -0.28, "asymmetry": 0.0, "Vzz_axis": "along c", "isotope": "25Mg", "quadrupole_coupling_size_MHz": 1.36, "highest_NQR_line_MHz": 0.408}, "Mg2": {"Vzz_1e21_V_per_m2": 0.19, "asymmetry": 0.98, "isotope": "25Mg", "quadrupole_coupling_size_MHz": 0.899, "highest_NQR_line_MHz": 0.238}, "Ru": {"Vzz_1e21_V_per_m2": 10.6, "asymmetry": 0.0, "isotope": "101Ru", "quadrupole_coupling_size_MHz": 118, "highest_NQR_line_MHz": 35.4}}}, "structure": {"cell": {"a": 9.694, "c": 9.823}, "sites": [["Y", "6h", 0.5419, 0.0838, 0.25], ["Y", "12k", 0.2101, 0.4202, 0.06], ["Mg", "2a", 0, 0, 0], ["Mg", "6h", 0.8929, 0.7858, 0.25], ["Ru", "2c", "1/3", "2/3", 0.25]], "relaxed_in": "r²SCAN", "starting_structure": "a guess, made by putting other elements into another crystal's structure, and relaxing or resizing it with learned potentials"}, "ground_state": {"method": "r²SCAN", "program": "dft", "energy_above_hull_meV_per_atom": 0, "magnetic_order": "ferromagnetic", "kind_of_order_is_decided_in_this_method": false}, "notes_on_the_results": {"notes": ["At Y1, Y2 and Ru, a coarser mesh of k-points may change the gradient by up to a quarter, or by 0.04 × 10²¹ V/m² where it is small.", "Where the asymmetry is near 1, Vzz's sign and axis say little.", "The remaining notes are on the crystal's structure and ground state.", "The magnetic order is undecided, since the lowest states are too close to rank with confidence. DFT often gives a metal weak moments that the real one lacks, so this one's may not be real."]}, "run_times": {"this_property": ["r²SCAN single point with electric field gradients, 2 runs (28 atoms, spin-polarised): 67 s (162 k-points) and 67 s (5×5×5 k-mesh) on 16 vCPUs."]}}